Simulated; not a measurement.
{"material": "amorphous Si₀.₈La₀.₂O₁.₆₃N₀.₁₈ on GaN", "family": "amorphous insulators on GaN and silicon carbide", "design": {"channel": "GaN", "host": "Si", "guest": "La", "share": 0.2, "nitrogen": 0.1}, "what": "one periodic stack of amorphous Si₀.₈La₀.₂O₁.₆₃N₀.₁₈ and GaN(0001), with two interfaces", "formula": "Ga120La8H18N128O73Si32", "method": "Quenched from the melt with the learned potential PET-MAD, and partly relaxed in r²SCAN with the channel's inner planes held. The barriers use this stack's line-up, HSE06 edges for the channel, and dielectric-dependent PBE0 edges for the vibrating glass. The channel is two mirrored halves, whose backs are capped with hydrogen and face each other across a gap.", "check_against_measurements": {"summary": "Barriers for holes were compared with 18 photoemission values from three groups, mostly of simple oxides on GaN. A change of insulator within one group's values was 0.63 eV off, against 1.03 eV for predicting no change, but among the metal oxides alone it was hardly better than predicting no change. Barriers for electrons failed the same check (1.6 eV off, no better than no change), and oxynitrides, the interface's own dipole and the other properties are unchecked.", "properties": {"barrier for holes": {"bar": "missed, with an error in a change of 0.63 eV, where 0.5 was allowed and predicting no change gives 1.03", "least_change_taken_as_resolved": "0.65 eV"}}, "failed": {"barrier for electrons": "an error in a change of 1.63 eV, against a bar of 0.50 and 1.60 for predicting no change"}}, "known_limit": "Against 12 measured cases on GaN and SiC, ten of this method's conduction edges were within about 0.8 eV, as often high as low. MgO's was about 3 eV too low, and that of an oxide of Al and Ti 1.5 eV too high. So a change in the barrier for electrons between insulators was no better than predicting none.", "caveats": ["By our own rule, a cell is partly crystallised if its cations' strongest Bragg peak is over half a perfect crystal's. Glassy ones have 0.15 to 0.4 of it, and some lie between.", "The hybrid's gaps of these glasses can miss those of real films by about 2 eV either way. Silica's is 9.9 eV against a measured 8.9 (Afanas'ev and Stesmans, 2000), and MgO's barriers on GaN are 2.3 eV for holes and 0.1 for electrons, against a measured 1.2 and 2.8 (Supardan and colleagues, 2019)."], "against_photoemission": "This very pair wasn't compared. In the check's SiO₂ on GaN, the barrier for holes is within 0.1 eV of the median of 2 series of measurements (whose values span 1.2 eV). Nitrogen moves the valence edge, and this design may miss by another amount.", "quench_ps": 13.8, "partly_crystallised": false, "strongest_bragg_peak_of_the_cations": 0.182, "barriers_ev": {"electrons": 2.913, "holes": 1.405}, "r2scan_gap_at_one_k_point_ev": 1.67, "largest_force_left_ev_angstrom": 0.116, "structure_from_learned_potential": {"lattice_angstrom": [[9.567, 5.524, 0.0], [-9.567, 5.524, 0.0], [0.0, 0.0, 46.292]], "sites_fractional": [["Ga", 0.9986, 0.5039, 0.6005], ["Ga", 0.1721, 0.8423, 0.6055], ["Ga", 0.9823, 0.9843, 0.605], ["Ga", 0.1625, 0.3249, 0.6038], ["Ga", 0.3365, 0.6647, 0.6059], ["Ga", 0.3311, 0.1718, 0.603], ["Ga", 0.5174, 0.4996, 0.609], ["Ga", 0.6793, 0.8404, 0.6099], ["Ga", 0.502, 0.9981, 0.6021], ["Ga", 0.6612, 0.3216, 0.6109], ["Ga", 0.8432, 0.6788, 0.6103], ["Ga", 0.831, 0.1708, 0.6023], ["N", 0.1692, 0.67, 0.593], ["N", 0.3357, 0.0055, 0.5914], ["N", 0.155, 0.1559, 0.5915], ["N", 0.3382, 0.4935, 0.5958], ["N", 0.5037, 0.8293, 0.5915], ["N", 0.5038, 0.3343, 0.5922], ["N", 0.6711, 0.6692, 0.594], ["N", 0.8299, 0.0061, 0.5906], ["N", 0.6644, 0.1679, 0.5907], ["N", 0.8274, 0.4974, 0.5947], ["N", 0.0045, 0.8313, 0.5908], ["N", 0.0052, 0.3401, 0.591], ["Ga", 0.1682, 0.6685, 0.5497], ["Ga", 0.3333, 0.0006, 0.5493], ["Ga", 0.1644, 0.164, 0.5494], ["Ga", 0.3356, 0.4996, 0.5509], ["Ga", 0.5021, 0.8327, 0.55], ["Ga", 0.502, 0.3348, 0.5503], ["Ga", 0.6676, 0.6679, 0.5515], ["Ga", 0.8318, 0.9993, 0.5494], ["Ga", 0.666, 0.168, 0.5493], ["Ga", 0.8296, 0.4996, 0.5511], ["Ga", 0.9997, 0.8322, 0.5497], ["Ga", 0.0006, 0.3335, 0.5486], ["N", 0.0, 0.5, 0.5362], ["N", 0.1667, 0.8333, 0.5362], ["N", 0.0, 0.0, 0.5362], ["N", 0.1667, 0.3333, 0.5362], ["N", 0.3333, 0.6667, 0.5362], ["N", 0.3333, 0.1667, 0.5362], ["N", 0.5, 0.5, 0.5362], ["N", 0.6667, 0.8333, 0.5362], ["N", 0.5, 0.0, 0.5362], ["N", 0.6667, 0.3333, 0.5362], ["N", 0.8333, 0.6667, 0.5362], ["N", 0.8333, 0.1667, 0.5362], ["Ga", 0.0, 0.5, 0.4939], ["Ga", 0.1667, 0.8333, 0.4939], ["Ga", 0.0, 0.0, 0.4939], ["Ga", 0.1667, 0.3333, 0.4939], ["Ga", 0.3333, 0.6667, 0.4939], ["Ga", 0.3333, 0.1667, 0.4939], ["Ga", 0.5, 0.5, 0.4939], ["Ga", 0.6667, 0.8333, 0.4939], ["Ga", 0.5, 0.0, 0.4939], ["Ga", 0.6667, 0.3333, 0.4939], ["Ga", 0.8333, 0.6667, 0.4939], ["Ga", 0.8333, 0.1667, 0.4939], ["N", 0.1667, 0.6667, 0.4801], ["N", 0.3333, 1.0, 0.4801], ["N", 0.1667, 0.1667, 0.4801], ["N", 0.3333, 0.5, 0.4801], ["N", 0.5, 0.8333, 0.4801], ["N", 0.5, 0.3333, 0.4801], ["N", 0.6667, 0.6667, 0.4801], ["N", 0.8333, 1.0, 0.4801], ["N", 0.6667, 0.1667, 0.4801], ["N", 0.8333, 0.5, 0.4801], ["N", 0.0, 0.8333, 0.4801], ["N", 1.0, 0.3333, 0.4801], ["Ga", 0.1667, 0.6667, 0.4378], ["Ga", 0.3333, 1.0, 0.4378], ["Ga", 0.1667, 0.1667, 0.4378], ["Ga", 0.3333, 0.5, 0.4378], ["Ga", 0.5, 0.8333, 0.4378], ["Ga", 0.5, 0.3333, 0.4378], ["Ga", 0.6667, 0.6667, 0.4378], ["Ga", 0.8333, 1.0, 0.4378], ["Ga", 0.6667, 0.1667, 0.4378], ["Ga", 0.8333, 0.5, 0.4378], ["Ga", 0.0, 0.8333, 0.4378], ["Ga", 1.0, 0.3333, 0.4378], ["N", 0.0, 0.5, 0.424], ["N", 0.1667, 0.8333, 0.424], ["N", 0.0, 0.0, 0.424], ["N", 0.1667, 0.3333, 0.424], ["N", 0.3333, 0.6667, 0.424], ["N", 0.3333, 0.1667, 0.424], ["N", 0.5, 0.5, 0.424], ["N", 0.6667, 0.8333, 0.424], ["N", 0.5, 0.0, 0.424], ["N", 0.6667, 0.3333, 0.424], ["N", 0.8333, 0.6667, 0.424], ["N", 0.8333, 0.1667, 0.424], ["Ga", 0.0, 0.5, 0.3817], ["Ga", 0.1667, 0.8333, 0.3817], ["Ga", 0.0, 0.0, 0.3817], ["Ga", 0.1667, 0.3333, 0.3817], ["Ga", 0.3333, 0.6667, 0.3817], ["Ga", 0.3333, 0.1667, 0.3817], ["Ga", 0.5, 0.5, 0.3817], ["Ga", 0.6667, 0.8333, 0.3817], ["Ga", 0.5, 0.0, 0.3817], ["Ga", 0.6667, 0.3333, 0.3817], ["Ga", 0.8333, 0.6667, 0.3817], ["Ga", 0.8333, 0.1667, 0.3817], ["N", 0.1667, 0.6667, 0.3679], ["N", 0.3333, 1.0, 0.3679], ["N", 0.1667, 0.1667, 0.3679], ["N", 0.3333, 0.5, 0.3679], ["N", 0.5, 0.8333, 0.3679], ["N", 0.5, 0.3333, 0.3679], ["N", 0.6667, 0.6667, 0.3679], ["N", 0.8333, 1.0, 0.3679], ["N", 0.6667, 0.1667, 0.3679], ["N", 0.8333, 0.5, 0.3679], ["N", 0.0, 0.8333, 0.3679], ["N", 1.0, 0.3333, 0.3679], ["H", 0.3333, 1.0, 0.3458], ["H", 0.1667, 0.1667, 0.3458], ["H", 0.3333, 0.5, 0.3458], ["H", 0.5, 0.8333, 0.3458], ["H", 0.6667, 0.6667, 0.3458], ["H", 0.6667, 0.1667, 0.3458], ["H", 0.8333, 0.5, 0.3458], ["H", 0.0, 0.8333, 0.3458], ["H", 1.0, 0.3333, 0.3458], ["Ga", 0.9946, 0.5003, 0.999], ["Ga", 0.1645, 0.8331, 0.0006], ["Ga", 0.999, 0.0015, 0.9969], ["Ga", 0.1658, 0.3303, 0.999], ["Ga", 0.3262, 0.6647, 0.0029], ["Ga", 0.3307, 0.1677, 0.0008], ["Ga", 0.4962, 0.5046, 0.0], ["Ga", 0.6743, 0.837, 0.004], ["Ga", 0.4973, 0.9998, 0.0037], ["Ga", 0.6634, 0.3292, 0.9984], ["Ga", 0.8235, 0.657, 0.0003], ["Ga", 0.827, 0.1631, 0.9988], ["N", 0.1601, 0.6661, 0.0146], ["N", 0.3306, 0.9993, 0.0153], ["N", 0.1633, 0.1642, 0.0146], ["N", 0.3298, 0.4979, 0.0142], ["N", 0.5003, 0.8325, 0.0135], ["N", 0.4995, 0.3377, 0.012], ["N", 0.6611, 0.6618, 0.0155], ["N", 0.8392, 0.0068, 0.0145], ["N", 0.6637, 0.1658, 0.0149], ["N", 0.827, 0.4934, 0.015], ["N", 0.9933, 0.8303, 0.0116], ["N", 0.9975, 0.332, 0.0114], ["Ga", 0.1646, 0.6663, 0.0564], ["Ga", 0.3324, 0.0001, 0.0569], ["Ga", 0.1657, 0.166, 0.0559], ["Ga", 0.3329, 0.4985, 0.0563], ["Ga", 0.5002, 0.8332, 0.0566], ["Ga", 0.5009, 0.3342, 0.0553], ["Ga", 0.666, 0.6648, 0.0569], ["Ga", 0.8362, 0.0026, 0.0562], ["Ga", 0.6675, 0.168, 0.0565], ["Ga", 0.8325, 0.4988, 0.0561], ["Ga", 0.9987, 0.8336, 0.055], ["Ga", 0.9998, 0.3333, 0.0548], ["N", 0.0, 0.5, 0.0699], ["N", 0.1667, 0.8333, 0.0699], ["N", 0.0, 0.0, 0.0699], ["N", 0.1667, 0.3333, 0.0699], ["N", 0.3333, 0.6667, 0.0699], ["N", 0.3333, 0.1667, 0.0699], ["N", 0.5, 0.5, 0.0699], ["N", 0.6667, 0.8333, 0.0699], ["N", 0.5, 0.0, 0.0699], ["N", 0.6667, 0.3333, 0.0699], ["N", 0.8333, 0.6667, 0.0699], ["N", 0.8333, 0.1667, 0.0699], ["Ga", 0.0, 0.5, 0.1122], ["Ga", 0.1667, 0.8333, 0.1122], ["Ga", 0.0, 0.0, 0.1122], ["Ga", 0.1667, 0.3333, 0.1122], ["Ga", 0.3333, 0.6667, 0.1122], ["Ga", 0.3333, 0.1667, 0.1122], ["Ga", 0.5, 0.5, 0.1122], ["Ga", 0.6667, 0.8333, 0.1122], ["Ga", 0.5, 0.0, 0.1122], ["Ga", 0.6667, 0.3333, 0.1122], ["Ga", 0.8333, 0.6667, 0.1122], ["Ga", 0.8333, 0.1667, 0.1122], ["N", 0.1667, 0.6667, 0.126], ["N", 0.3333, 1.0, 0.126], ["N", 0.1667, 0.1667, 0.126], ["N", 0.3333, 0.5, 0.126], ["N", 0.5, 0.8333, 0.126], ["N", 0.5, 0.3333, 0.126], ["N", 0.6667, 0.6667, 0.126], ["N", 0.8333, 1.0, 0.126], ["N", 0.6667, 0.1667, 0.126], ["N", 0.8333, 0.5, 0.126], ["N", 0.0, 0.8333, 0.126], ["N", 1.0, 0.3333, 0.126], ["Ga", 0.1667, 0.6667, 0.1683], ["Ga", 0.3333, 1.0, 0.1683], ["Ga", 0.1667, 0.1667, 0.1683], ["Ga", 0.3333, 0.5, 0.1683], ["Ga", 0.5, 0.8333, 0.1683], ["Ga", 0.5, 0.3333, 0.1683], ["Ga", 0.6667, 0.6667, 0.1683], ["Ga", 0.8333, 1.0, 0.1683], ["Ga", 0.6667, 0.1667, 0.1683], ["Ga", 0.8333, 0.5, 0.1683], ["Ga", 0.0, 0.8333, 0.1683], ["Ga", 1.0, 0.3333, 0.1683], ["N", 0.0, 0.5, 0.1821], ["N", 0.1667, 0.8333, 0.1821], ["N", 0.0, 0.0, 0.1821], ["N", 0.1667, 0.3333, 0.1821], ["N", 0.3333, 0.6667, 0.1821], ["N", 0.3333, 0.1667, 0.1821], ["N", 0.5, 0.5, 0.1821], ["N", 0.6667, 0.8333, 0.1821], ["N", 0.5, 0.0, 0.1821], ["N", 0.6667, 0.3333, 0.1821], ["N", 0.8333, 0.6667, 0.1821], ["N", 0.8333, 0.1667, 0.1821], ["Ga", 0.0, 0.5, 0.2244], ["Ga", 0.1667, 0.8333, 0.2244], ["Ga", 0.0, 0.0, 0.2244], ["Ga", 0.1667, 0.3333, 0.2244], ["Ga", 0.3333, 0.6667, 0.2244], ["Ga", 0.3333, 0.1667, 0.2244], ["Ga", 0.5, 0.5, 0.2244], ["Ga", 0.6667, 0.8333, 0.2244], ["Ga", 0.5, 0.0, 0.2244], ["Ga", 0.6667, 0.3333, 0.2244], ["Ga", 0.8333, 0.6667, 0.2244], ["Ga", 0.8333, 0.1667, 0.2244], ["N", 0.1667, 0.6667, 0.2382], ["N", 0.3333, 1.0, 0.2382], ["N", 0.1667, 0.1667, 0.2382], ["N", 0.3333, 0.5, 0.2382], ["N", 0.5, 0.8333, 0.2382], ["N", 0.5, 0.3333, 0.2382], ["N", 0.6667, 0.6667, 0.2382], ["N", 0.8333, 1.0, 0.2382], ["N", 0.6667, 0.1667, 0.2382], ["N", 0.8333, 0.5, 0.2382], ["N", 0.0, 0.8333, 0.2382], ["N", 1.0, 0.3333, 0.2382], ["H", 0.3333, 1.0, 0.2603], ["H", 0.1667, 0.1667, 0.2603], ["H", 0.3333, 0.5, 0.2603], ["H", 0.5, 0.8333, 0.2603], ["H", 0.6667, 0.6667, 0.2603], ["H", 0.6667, 0.1667, 0.2603], ["H", 0.8333, 0.5, 0.2603], ["H", 0.0, 0.8333, 0.2603], ["H", 1.0, 0.3333, 0.2603], ["Si", 0.3896, 0.6354, 0.9404], ["Si", 0.343, 0.0626, 0.8428], ["O", 0.3419, 0.3283, 0.7837], ["O", 0.4936, 0.3467, 0.6913], ["La", 0.9851, 0.7541, 0.9216], ["Si", 0.9719, 0.2755, 0.6605], ["O", 0.7542, 0.6638, 0.8044], ["N", 0.1766, 0.1148, 0.6878], ["O", 0.7623, 0.1136, 0.9608], ["Si", 0.2212, 0.2394, 0.6639], ["N", 0.6163, 0.0794, 0.9106], ["Si", 0.6487, 0.1463, 0.9466], ["O", 0.6244, 0.0966, 0.776], ["O", 0.2095, 0.1851, 0.912], ["O", 0.6848, 0.3845, 0.8018], ["O", 0.1731, 0.8846, 0.6452], ["O", 0.8831, 0.9726, 0.7034], ["O", 0.2933, 0.6421, 0.9645], ["Si", 0.7533, 0.8017, 0.8844], ["O", 0.0404, 0.0358, 0.9572], ["La", 0.4972, 0.234, 0.7707], ["O", 0.8212, 0.5577, 0.8452], ["O", 0.2001, 0.8643, 0.9608], ["O", 0.1071, 0.3857, 0.8226], ["O", 0.9112, 0.6623, 0.6473], ["N", 0.6206, 0.2793, 0.6503], ["O", 0.8089, 0.8149, 0.7585], ["O", 0.3339, 0.6866, 0.6449], ["O", 0.7526, 0.485, 0.6963], ["Si", 0.0173, 0.6559, 0.7696], ["O", 0.8396, 0.2081, 0.6405], ["O", 0.003, 0.0086, 0.7953], ["O", 0.6181, 0.526, 0.6477], ["O", 0.8852, 0.297, 0.7892], ["La", 0.8985, 0.3993, 0.8325], ["O", 0.2159, 0.9043, 0.8446], ["N", 0.681, 0.3092, 0.9565], ["O", 0.4007, 0.092, 0.81], ["O", 0.0071, 0.606, 0.8025], ["Si", 0.7401, 0.0869, 0.8883], ["O", 0.6185, 0.6824, 0.8679], ["O", 0.3947, 0.8248, 0.8845], ["Si", 0.4629, 0.8304, 0.6563], ["O", 0.3224, 0.2207, 0.6412], ["O", 0.5341, 0.7829, 0.933], ["Si", 0.8338, 0.0844, 0.7146], ["O", 0.745, 0.8292, 0.9686], ["O", 0.3034, 0.5836, 0.9105], ["O", 0.6186, 0.8026, 0.7964], ["O", 0.8795, 0.5762, 0.7486], ["Si", 0.8296, 0.4553, 0.7239], ["Si", 0.7007, 0.5124, 0.821], ["La", 0.4689, 0.8761, 0.7937], ["O", 0.2952, 0.1668, 0.8583], ["O", 0.5005, 0.5781, 0.9557], ["La", 0.4037, 0.091, 0.6743], ["O", 0.5622, 0.5712, 0.7659], ["O", 0.2995, 0.3977, 0.6767], ["O", 0.6087, 0.8309, 0.6494], ["O", 0.967, 0.4563, 0.7128], ["Si", 0.9744, 0.9146, 0.767], ["O", 0.737, 0.3074, 0.7417], ["O", 0.3667, 0.3883, 0.732], ["Si", 0.8118, 0.4737, 0.9468], ["O", 0.0, 0.8367, 0.6915], ["O", 0.8567, 0.8678, 0.634], ["Si", 0.1885, 0.1747, 0.9472], ["O", 0.5362, 0.6092, 0.6999], ["O", 0.4279, 0.8616, 0.6886], ["O", 0.1391, 0.7084, 0.9037], ["O", 0.7435, 0.9459, 0.8851], ["O", 0.375, 0.546, 0.8441], ["O", 0.0687, 0.0057, 0.7398], ["Si", 0.0431, 0.9928, 0.7048], ["Si", 0.3912, 0.4672, 0.7636], ["O", 0.9047, 0.8333, 0.8751], ["Si", 0.2493, 0.6731, 0.8908], ["La", 0.7384, 0.7481, 0.677], ["Si", 0.1017, 0.5436, 0.692], ["O", 0.2003, 0.3164, 0.9605], ["O", 0.5499, 0.4616, 0.8351], ["Si", 0.331, 0.0115, 0.9497], ["O", 0.7845, 0.5981, 0.9621], ["N", 0.2885, 0.5362, 0.7678], ["Si", 0.4965, 0.527, 0.8593], ["O", 0.4618, 0.0615, 0.7231], ["O", 0.1134, 0.6884, 0.6828], ["Si", 0.4978, 0.9353, 0.7199], ["O", 0.4307, 0.4124, 0.8854], ["O", 0.9279, 0.2099, 0.6919], ["N", 0.3217, 0.1512, 0.9602], ["O", 0.4875, 0.0323, 0.9619], ["Si", 0.2082, 0.4514, 0.8495], ["O", 0.0927, 0.2432, 0.6447], ["O", 0.8322, 0.2136, 0.8691], ["Si", 0.0492, 0.768, 0.6652], ["Si", 0.2787, 0.2661, 0.8822], ["Si", 0.6309, 0.4103, 0.6692], ["Si", 0.6431, 0.7331, 0.9443], ["Si", 0.2822, 0.6474, 0.7437], ["O", 0.9643, 0.5121, 0.9607], ["Si", 0.6796, 0.7169, 0.7804], ["O", 0.1527, 0.6741, 0.7532], ["O", 0.0373, 0.8123, 0.7751], ["O", 0.4718, 0.0723, 0.8634], ["Si", 0.7802, 0.2066, 0.7633], ["O", 0.3439, 0.0017, 0.9149], ["O", 0.0615, 0.4455, 0.6629], ["La", 0.9947, 0.7991, 0.8304], ["O", 0.7387, 0.7404, 0.9173], ["O", 0.4763, 0.9706, 0.6411], ["N", 0.8779, 0.1476, 0.7476], ["O", 0.1702, 0.5651, 0.8636], ["La", 0.0853, 0.2587, 0.7806], ["O", 0.8386, 0.5235, 0.9139], ["O", 0.2373, 0.5771, 0.7109], ["N", 0.4278, 0.8112, 0.7456], ["Si", 0.4257, 0.4477, 0.7001], ["O", 0.665, 0.9995, 0.7112], ["O", 0.1759, 0.32, 0.8702], ["Si", 0.451, 0.9877, 0.8933]]}, "structure_after_r2scan": {"lattice_angstrom": [[9.567, 5.524, 0.0], [-9.567, 5.524, 0.0], [0.0, 0.0, 46.292]], "sites_fractional": [["Ga", 0.999, 0.5043, 0.6013], ["Ga", 0.172, 0.8429, 0.6056], ["Ga", 0.9823, 0.9841, 0.6053], ["Ga", 0.1631, 0.3251, 0.6044], ["Ga", 0.3365, 0.6651, 0.6058], ["Ga", 0.3317, 0.1731, 0.6036], ["Ga", 0.5181, 0.5, 0.6091], ["Ga", 0.6797, 0.8396, 0.61], ["Ga", 0.5023, 0.9982, 0.6022], ["Ga", 0.6624, 0.3225, 0.6106], ["Ga", 0.8429, 0.6791, 0.6102], ["Ga", 0.8318, 0.1709, 0.6026], ["N", 0.1693, 0.6706, 0.593], ["N", 0.3363, 0.0066, 0.5916], ["N", 0.1552, 0.1564, 0.5918], ["N", 0.3381, 0.4938, 0.5956], ["N", 0.5039, 0.8295, 0.5914], ["N", 0.5042, 0.3346, 0.5921], ["N", 0.6713, 0.6693, 0.5937], ["N", 0.8303, 0.0061, 0.5906], ["N", 0.6652, 0.1677, 0.5907], ["N", 0.8283, 0.4979, 0.5943], ["N", 0.0047, 0.8319, 0.5907], ["N", 0.0062, 0.3407, 0.5912], ["Ga", 0.1679, 0.6684, 0.5499], ["Ga", 0.3334, 0.0009, 0.5496], ["Ga", 0.1643, 0.164, 0.5497], ["Ga", 0.3357, 0.4994, 0.5512], ["Ga", 0.5021, 0.8328, 0.5501], ["Ga", 0.502, 0.3349, 0.5505], ["Ga", 0.6676, 0.6678, 0.5515], ["Ga", 0.8318, 0.9994, 0.5495], ["Ga", 0.6661, 0.1679, 0.5495], ["Ga", 0.83, 0.4997, 0.5512], ["Ga", 0.9997, 0.8322, 0.5497], ["Ga", 0.0009, 0.3338, 0.5489], ["N", 0.0, 0.5, 0.5362], ["N", 0.1667, 0.8333, 0.5362], ["N", 0.0, 0.0, 0.5362], ["N", 0.1667, 0.3333, 0.5362], ["N", 0.3333, 0.6667, 0.5362], ["N", 0.3333, 0.1667, 0.5362], ["N", 0.5, 0.5, 0.5362], ["N", 0.6667, 0.8333, 0.5362], ["N", 0.5, 0.0, 0.5362], ["N", 0.6667, 0.3333, 0.5362], ["N", 0.8333, 0.6667, 0.5362], ["N", 0.8333, 0.1667, 0.5362], ["Ga", 0.0, 0.5, 0.4939], ["Ga", 0.1667, 0.8333, 0.4939], ["Ga", 0.0, 0.0, 0.4939], ["Ga", 0.1667, 0.3333, 0.4939], ["Ga", 0.3333, 0.6667, 0.4939], ["Ga", 0.3333, 0.1667, 0.4939], ["Ga", 0.5, 0.5, 0.4939], ["Ga", 0.6667, 0.8333, 0.4939], ["Ga", 0.5, 0.0, 0.4939], ["Ga", 0.6667, 0.3333, 0.4939], ["Ga", 0.8333, 0.6667, 0.4939], ["Ga", 0.8333, 0.1667, 0.4939], ["N", 0.1667, 0.6667, 0.4801], ["N", 0.3333, 1.0, 0.4801], ["N", 0.1667, 0.1667, 0.4801], ["N", 0.3333, 0.5, 0.4801], ["N", 0.5, 0.8333, 0.4801], ["N", 0.5, 0.3333, 0.4801], ["N", 0.6667, 0.6667, 0.4801], ["N", 0.8333, 1.0, 0.4801], ["N", 0.6667, 0.1667, 0.4801], ["N", 0.8333, 0.5, 0.4801], ["N", 0.0, 0.8333, 0.4801], ["N", 1.0, 0.3333, 0.4801], ["Ga", 0.1667, 0.6667, 0.4378], ["Ga", 0.3333, 1.0, 0.4378], ["Ga", 0.1667, 0.1667, 0.4378], ["Ga", 0.3333, 0.5, 0.4378], ["Ga", 0.5, 0.8333, 0.4378], ["Ga", 0.5, 0.3333, 0.4378], ["Ga", 0.6667, 0.6667, 0.4378], ["Ga", 0.8333, 1.0, 0.4378], ["Ga", 0.6667, 0.1667, 0.4378], ["Ga", 0.8333, 0.5, 0.4378], ["Ga", 0.0, 0.8333, 0.4378], ["Ga", 1.0, 0.3333, 0.4378], ["N", 0.0, 0.5, 0.424], ["N", 0.1667, 0.8333, 0.424], ["N", 0.0, 0.0, 0.424], ["N", 0.1667, 0.3333, 0.424], ["N", 0.3333, 0.6667, 0.424], ["N", 0.3333, 0.1667, 0.424], ["N", 0.5, 0.5, 0.424], ["N", 0.6667, 0.8333, 0.424], ["N", 0.5, 0.0, 0.424], ["N", 0.6667, 0.3333, 0.424], ["N", 0.8333, 0.6667, 0.424], ["N", 0.8333, 0.1667, 0.424], ["Ga", 0.0, 0.5, 0.3817], ["Ga", 0.1667, 0.8333, 0.3817], ["Ga", 0.0, 0.0, 0.3817], ["Ga", 0.1667, 0.3333, 0.3817], ["Ga", 0.3333, 0.6667, 0.3817], ["Ga", 0.3333, 0.1667, 0.3817], ["Ga", 0.5, 0.5, 0.3817], ["Ga", 0.6667, 0.8333, 0.3817], ["Ga", 0.5, 0.0, 0.3817], ["Ga", 0.6667, 0.3333, 0.3817], ["Ga", 0.8333, 0.6667, 0.3817], ["Ga", 0.8333, 0.1667, 0.3817], ["N", 0.1667, 0.6667, 0.3679], ["N", 0.3333, 1.0, 0.3679], ["N", 0.1667, 0.1667, 0.3679], ["N", 0.3333, 0.5, 0.3679], ["N", 0.5, 0.8333, 0.3679], ["N", 0.5, 0.3333, 0.3679], ["N", 0.6667, 0.6667, 0.3679], ["N", 0.8333, 1.0, 0.3679], ["N", 0.6667, 0.1667, 0.3679], ["N", 0.8333, 0.5, 0.3679], ["N", 0.0, 0.8333, 0.3679], ["N", 1.0, 0.3333, 0.3679], ["H", 0.3333, 1.0, 0.3458], ["H", 0.1667, 0.1667, 0.3458], ["H", 0.3333, 0.5, 0.3458], ["H", 0.5, 0.8333, 0.3458], ["H", 0.6667, 0.6667, 0.3458], ["H", 0.6667, 0.1667, 0.3458], ["H", 0.8333, 0.5, 0.3458], ["H", 0.0, 0.8333, 0.3458], ["H", 1.0, 0.3333, 0.3458], ["Ga", 0.997, 0.5001, 0.9991], ["Ga", 0.1669, 0.8339, 0.0004], ["Ga", 0.0007, 0.0019, 0.9967], ["Ga", 0.1674, 0.3304, 0.999], ["Ga", 0.3282, 0.6651, 0.0027], ["Ga", 0.3324, 0.1676, 0.0008], ["Ga", 0.4981, 0.5048, 0.0001], ["Ga", 0.6766, 0.8374, 0.0038], ["Ga", 0.4995, 0.0004, 0.0036], ["Ga", 0.6659, 0.3298, 0.9983], ["Ga", 0.8264, 0.6577, 0.0002], ["Ga", 0.8285, 0.1636, 0.999], ["N", 0.1621, 0.6667, 0.0146], ["N", 0.3328, 0.9997, 0.0153], ["N", 0.165, 0.1644, 0.0145], ["N", 0.3314, 0.4982, 0.0141], ["N", 0.5026, 0.8332, 0.0135], ["N", 0.5015, 0.3377, 0.0122], ["N", 0.6634, 0.6621, 0.0154], ["N", 0.8411, 0.0072, 0.0146], ["N", 0.6653, 0.1663, 0.015], ["N", 0.8292, 0.4939, 0.015], ["N", 0.9959, 0.8313, 0.0116], ["N", 0.9994, 0.332, 0.0116], ["Ga", 0.1646, 0.6664, 0.0563], ["Ga", 0.3326, 0.0001, 0.0568], ["Ga", 0.1658, 0.166, 0.0559], ["Ga", 0.333, 0.4985, 0.0563], ["Ga", 0.5004, 0.8334, 0.0565], ["Ga", 0.5011, 0.3344, 0.0553], ["Ga", 0.6663, 0.6648, 0.0568], ["Ga", 0.8365, 0.0028, 0.0562], ["Ga", 0.6676, 0.168, 0.0565], ["Ga", 0.8326, 0.4988, 0.0561], ["Ga", 0.9991, 0.8337, 0.0549], ["Ga", 1.0, 0.3332, 0.0549], ["N", 0.0, 0.5, 0.0699], ["N", 0.1667, 0.8333, 0.0699], ["N", 0.0, 0.0, 0.0699], ["N", 0.1667, 0.3333, 0.0699], ["N", 0.3333, 0.6667, 0.0699], ["N", 0.3333, 0.1667, 0.0699], ["N", 0.5, 0.5, 0.0699], ["N", 0.6667, 0.8333, 0.0699], ["N", 0.5, 0.0, 0.0699], ["N", 0.6667, 0.3333, 0.0699], ["N", 0.8333, 0.6667, 0.0699], ["N", 0.8333, 0.1667, 0.0699], ["Ga", 0.0, 0.5, 0.1122], ["Ga", 0.1667, 0.8333, 0.1122], ["Ga", 0.0, 0.0, 0.1122], ["Ga", 0.1667, 0.3333, 0.1122], ["Ga", 0.3333, 0.6667, 0.1122], ["Ga", 0.3333, 0.1667, 0.1122], ["Ga", 0.5, 0.5, 0.1122], ["Ga", 0.6667, 0.8333, 0.1122], ["Ga", 0.5, 0.0, 0.1122], ["Ga", 0.6667, 0.3333, 0.1122], ["Ga", 0.8333, 0.6667, 0.1122], ["Ga", 0.8333, 0.1667, 0.1122], ["N", 0.1667, 0.6667, 0.126], ["N", 0.3333, 1.0, 0.126], ["N", 0.1667, 0.1667, 0.126], ["N", 0.3333, 0.5, 0.126], ["N", 0.5, 0.8333, 0.126], ["N", 0.5, 0.3333, 0.126], ["N", 0.6667, 0.6667, 0.126], ["N", 0.8333, 1.0, 0.126], ["N", 0.6667, 0.1667, 0.126], ["N", 0.8333, 0.5, 0.126], ["N", 0.0, 0.8333, 0.126], ["N", 1.0, 0.3333, 0.126], ["Ga", 0.1667, 0.6667, 0.1683], ["Ga", 0.3333, 1.0, 0.1683], ["Ga", 0.1667, 0.1667, 0.1683], ["Ga", 0.3333, 0.5, 0.1683], ["Ga", 0.5, 0.8333, 0.1683], ["Ga", 0.5, 0.3333, 0.1683], ["Ga", 0.6667, 0.6667, 0.1683], ["Ga", 0.8333, 1.0, 0.1683], ["Ga", 0.6667, 0.1667, 0.1683], ["Ga", 0.8333, 0.5, 0.1683], ["Ga", 0.0, 0.8333, 0.1683], ["Ga", 1.0, 0.3333, 0.1683], ["N", 0.0, 0.5, 0.1821], ["N", 0.1667, 0.8333, 0.1821], ["N", 0.0, 0.0, 0.1821], ["N", 0.1667, 0.3333, 0.1821], ["N", 0.3333, 0.6667, 0.1821], ["N", 0.3333, 0.1667, 0.1821], ["N", 0.5, 0.5, 0.1821], ["N", 0.6667, 0.8333, 0.1821], ["N", 0.5, 0.0, 0.1821], ["N", 0.6667, 0.3333, 0.1821], ["N", 0.8333, 0.6667, 0.1821], ["N", 0.8333, 0.1667, 0.1821], ["Ga", 0.0, 0.5, 0.2244], ["Ga", 0.1667, 0.8333, 0.2244], ["Ga", 0.0, 0.0, 0.2244], ["Ga", 0.1667, 0.3333, 0.2244], ["Ga", 0.3333, 0.6667, 0.2244], ["Ga", 0.3333, 0.1667, 0.2244], ["Ga", 0.5, 0.5, 0.2244], ["Ga", 0.6667, 0.8333, 0.2244], ["Ga", 0.5, 0.0, 0.2244], ["Ga", 0.6667, 0.3333, 0.2244], ["Ga", 0.8333, 0.6667, 0.2244], ["Ga", 0.8333, 0.1667, 0.2244], ["N", 0.1667, 0.6667, 0.2382], ["N", 0.3333, 1.0, 0.2382], ["N", 0.1667, 0.1667, 0.2382], ["N", 0.3333, 0.5, 0.2382], ["N", 0.5, 0.8333, 0.2382], ["N", 0.5, 0.3333, 0.2382], ["N", 0.6667, 0.6667, 0.2382], ["N", 0.8333, 1.0, 0.2382], ["N", 0.6667, 0.1667, 0.2382], ["N", 0.8333, 0.5, 0.2382], ["N", 0.0, 0.8333, 0.2382], ["N", 1.0, 0.3333, 0.2382], ["H", 0.3333, 1.0, 0.2603], ["H", 0.1667, 0.1667, 0.2603], ["H", 0.3333, 0.5, 0.2603], ["H", 0.5, 0.8333, 0.2603], ["H", 0.6667, 0.6667, 0.2603], ["H", 0.6667, 0.1667, 0.2603], ["H", 0.8333, 0.5, 0.2603], ["H", 0.0, 0.8333, 0.2603], ["H", 1.0, 0.3333, 0.2603], ["Si", 0.3949, 0.6395, 0.9404], ["Si", 0.3489, 0.0668, 0.8434], ["O", 0.3474, 0.3354, 0.7854], ["O", 0.4975, 0.3477, 0.6908], ["La", 0.9877, 0.7548, 0.9212], ["Si", 0.9742, 0.2774, 0.6609], ["O", 0.756, 0.6729, 0.8058], ["N", 0.1798, 0.1118, 0.6875], ["O", 0.7649, 0.1147, 0.9611], ["Si", 0.2237, 0.2404, 0.6648], ["N", 0.6214, 0.0815, 0.9108], ["Si", 0.6518, 0.1475, 0.9466], ["O", 0.629, 0.107, 0.7758], ["O", 0.211, 0.1851, 0.912], ["O", 0.6902, 0.396, 0.8012], ["O", 0.1726, 0.8882, 0.6449], ["O", 0.8865, 0.9754, 0.7034], ["O", 0.2982, 0.6462, 0.9643], ["Si", 0.7562, 0.803, 0.8845], ["O", 0.0426, 0.036, 0.957], ["La", 0.5006, 0.2434, 0.7715], ["O", 0.8273, 0.5642, 0.8452], ["O", 0.2037, 0.8658, 0.9607], ["O", 0.109, 0.3903, 0.823], ["O", 0.9154, 0.6622, 0.6466], ["N", 0.6236, 0.2823, 0.6498], ["O", 0.8107, 0.822, 0.7595], ["O", 0.3331, 0.6869, 0.6447], ["O", 0.7559, 0.4921, 0.6958], ["Si", 0.0204, 0.6604, 0.7693], ["O", 0.8426, 0.2085, 0.6406], ["O", 0.0094, 0.0143, 0.7954], ["O", 0.6207, 0.5298, 0.6474], ["O", 0.8901, 0.3082, 0.7882], ["La", 0.9005, 0.4036, 0.8321], ["O", 0.2209, 0.9092, 0.8453], ["N", 0.6833, 0.3103, 0.9566], ["O", 0.4057, 0.0957, 0.8105], ["O", 0.0106, 0.6116, 0.8022], ["Si", 0.7464, 0.0899, 0.8885], ["O", 0.6202, 0.6864, 0.8679], ["O", 0.4006, 0.8275, 0.8846], ["Si", 0.4624, 0.8298, 0.6564], ["O", 0.3265, 0.229, 0.6412], ["O", 0.5388, 0.7879, 0.9331], ["Si", 0.8353, 0.0857, 0.7148], ["O", 0.7492, 0.8307, 0.9687], ["O", 0.3092, 0.5864, 0.9106], ["O", 0.624, 0.8149, 0.7982], ["O", 0.8833, 0.5831, 0.7479], ["Si", 0.8328, 0.4618, 0.7233], ["Si", 0.7052, 0.5202, 0.8215], ["La", 0.4732, 0.8886, 0.7938], ["O", 0.3038, 0.1729, 0.8588], ["O", 0.5044, 0.5816, 0.9555], ["La", 0.4079, 0.0924, 0.6749], ["O", 0.5641, 0.5835, 0.7674], ["O", 0.2979, 0.3946, 0.6794], ["O", 0.6072, 0.8287, 0.6492], ["O", 0.969, 0.4607, 0.7121], ["Si", 0.9771, 0.919, 0.7673], ["O", 0.7395, 0.313, 0.7408], ["O", 0.385, 0.3878, 0.7339], ["Si", 0.8174, 0.4733, 0.9468], ["O", 0.9991, 0.8362, 0.6914], ["O", 0.8548, 0.8654, 0.6338], ["Si", 0.1908, 0.1753, 0.9472], ["O", 0.5373, 0.6082, 0.7003], ["O", 0.4291, 0.8603, 0.6888], ["O", 0.1465, 0.7129, 0.9043], ["O", 0.749, 0.9482, 0.8854], ["O", 0.3777, 0.545, 0.844], ["O", 0.0708, 0.0068, 0.7397], ["Si", 0.0447, 0.9928, 0.7049], ["Si", 0.3954, 0.4713, 0.7647], ["O", 0.9076, 0.8336, 0.8754], ["Si", 0.2553, 0.6764, 0.8911], ["La", 0.7383, 0.7497, 0.6779], ["Si", 0.1046, 0.5473, 0.6917], ["O", 0.2011, 0.3161, 0.9605], ["O", 0.5552, 0.4633, 0.8364], ["Si", 0.3346, 0.0132, 0.9496], ["O", 0.795, 0.6015, 0.9619], ["N", 0.2838, 0.5298, 0.7663], ["Si", 0.4993, 0.5291, 0.86], ["O", 0.4644, 0.0609, 0.7227], ["O", 0.1172, 0.6926, 0.6824], ["Si", 0.4998, 0.9341, 0.72], ["O", 0.4335, 0.4165, 0.8865], ["O", 0.9293, 0.2115, 0.6921], ["N", 0.324, 0.1522, 0.9602], ["O", 0.49, 0.0333, 0.9619], ["Si", 0.2112, 0.4534, 0.8498], ["O", 0.0962, 0.2461, 0.6453], ["O", 0.835, 0.214, 0.8685], ["Si", 0.0503, 0.7698, 0.6651], ["Si", 0.2829, 0.2695, 0.8826], ["Si", 0.6349, 0.4138, 0.6687], ["Si", 0.6469, 0.7367, 0.9442], ["Si", 0.2835, 0.6484, 0.7436], ["O", 0.9675, 0.5053, 0.9607], ["Si", 0.6824, 0.7277, 0.782], ["O", 0.1557, 0.6783, 0.7529], ["O", 0.0398, 0.8165, 0.775], ["O", 0.4778, 0.0748, 0.8636], ["Si", 0.7843, 0.2151, 0.7627], ["O", 0.3483, 0.0046, 0.9149], ["O", 0.0628, 0.4478, 0.6626], ["La", 0.0008, 0.8041, 0.83], ["O", 0.7404, 0.7399, 0.9173], ["O", 0.4762, 0.9703, 0.6411], ["N", 0.8794, 0.1512, 0.7477], ["O", 0.1764, 0.5695, 0.8639], ["La", 0.0882, 0.2648, 0.7809], ["O", 0.8438, 0.5231, 0.914], ["O", 0.2403, 0.5812, 0.7105], ["N", 0.431, 0.8114, 0.7459], ["Si", 0.43, 0.4458, 0.7014], ["O", 0.6668, 0.9981, 0.7109], ["O", 0.1788, 0.3214, 0.8704], ["Si", 0.456, 0.99, 0.8935]]}, "definitions": "The barrier for holes is the channel's valence edge less the insulator's, and that for electrons is the insulator's conduction edge less the channel's. By our own rule, the glass's valence edge passes over one filled level for every 20 anions, which in oxides usually puts it 0.2 to 0.7 eV under the highest, and with nitrogen can put it further. Its conduction edge passes over up to as many empty levels that are spread over fewer than ten atoms.", "run_times": ["r²SCAN and HSE06 on the channel's crystal (4 atoms): 11 s on 16 vCPUs (Intel Xeon).", "melt, quench and vibrations of the glass with PET-MAD, 6 runs (112 atoms): 2,209 to 2,926 s each on 4 vCPUs (AMD EPYC).", "r²SCAN relaxation of the glass in the DFT code, 6 runs (112 atoms): 128 to 378 s each on 16 vCPUs (AMD EPYC, Intel Xeon).", "levels of the glass in the DFT code, once with HSE06 and twice with dielectric-dependent PBE0, 6 runs (112 atoms): 214 to 426 s each on 16 vCPUs (AMD EPYC).", "melt and quench of the insulator on the channel with PET-MAD, 10 runs (289 atoms): 1,390 to 3,757 s each on 16 vCPUs (AMD EPYC).", "r²SCAN relaxation of the stack in the DFT code, 10 runs (379 atoms): 383 to 1,233 s each on 16 vCPUs (AMD EPYC, Intel Xeon)."]}